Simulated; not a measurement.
{"series": "Co in place of Si at the interfaces of CoSi (B20)", "what_changes": "the other material or the faces that meet", "about": "These values are gathered from the members' own records, and the series may have further members that aren't given here. A pair of members is compared in the methods that have both. The methods disagree on it if two put it in opposite orders, each by more than any stated margin, and it's otherwise too close to tell if one is within that margin. Signs are counted likewise. A percentage is null where the mean size is within the margin. Agreement between methods doesn't show that they're right.", "quantities": [{"quantity": "segregation energy, in eV: the guest's lowest form at the interface less its lowest in the bulk, so negative where it's bound", "methods_and_checks": [{"for": ["coincidence interface of B20 CoSi(001) with two sheets of graphene"], "about": "r²SCAN+rVV10 relaxations, from a learned potential's search, with the other methods as single points on those structures, scaled to their own lattices. They're at 0 K, with one guest in a small periodic cell. A guest is kept to its named sort of site, in the bulk too, though it may prefer another. In our tests on 6 cases at interfaces, twice the area moved the lowest segregation energy by 0.04 eV on average (8% of the mean size, and at most 0.11 eV), and the change in the work of separation by 0.07 eV on average (8% of the mean size, and at most 0.18 eV). Harder searches on other potentials found a form over 0.05 eV lower, in the bulk or at the interface, in none of 20 random cases, and on the faces in 4 of 20. None of those tests had a compound wire or SiO2. Too few measurements could be compared to pass or fail our segregation energies at interfaces. Against the only one, a loosely measured enthalpy at Al's interface with Al₂O₃, r²SCAN bound the guest too weakly, by 57% of the measured size."}, {"for": ["coincidence interface of B20 CoSi(001) with TiN(001)", "coincidence interface of B20 CoSi(001) with N-terminated TiN(111)", "coincidence interface of B20 CoSi(001) with Ru(0001)", "coincidence interface of B20 CoSi(001) with bcc Ta(110)", "coincidence interface of B20 CoSi(001) with Ti(0001)", "coincidence interface of B20 CoSi(001) with Ti-terminated TiN(111)", "coincidence interface of B20 CoSi(001) with Ta-terminated WC-type TaN(0001)", "coincidence interface of B20 CoSi(001) with O-terminated α-quartz SiO2(0001)"], "about": "r²SCAN relaxations, from a learned potential's search, with the other methods as single points on those structures, scaled to their own lattices. They're at 0 K, with one guest in a small periodic cell. A guest is kept to its named sort of site, in the bulk too, though it may prefer another. In our tests on 6 cases at interfaces, twice the area moved the lowest segregation energy by 0.04 eV on average (8% of the mean size, and at most 0.11 eV), and the change in the work of separation by 0.07 eV on average (8% of the mean size, and at most 0.18 eV). Harder searches on other potentials found a form over 0.05 eV lower, in the bulk or at the interface, in none of 20 random cases, and on the faces in 4 of 20. None of those tests had a compound wire or SiO2. Too few measurements could be compared to pass or fail our segregation energies at interfaces. Against the only one, a loosely measured enthalpy at Al's interface with Al₂O₃, r²SCAN bound the guest too weakly, by 57% of the measured size."}], "members": [{"member": "coincidence interface of B20 CoSi(001) with two sheets of graphene", "note": "r²SCAN gives CoSi moments here that are probably that functional's error, and which have moved its values at such interfaces by up to about 30%. So the other methods are the better guide. In r²SCAN+rVV10, at the interface, the cell without the guest is magnetic, which may be an artefact.", "r²SCAN+rVV10": -0.48, "rev-vdW-DF2": -0.16, "RPBE+D4": -0.5}, {"member": "coincidence interface of B20 CoSi(001) with TiN(001)", "note": "r²SCAN gives CoSi moments here that are probably that functional's error, and which have moved its values at such interfaces by up to about 30%. So the other methods are the better guide. In r²SCAN, at the interface, the cell without the guest is magnetic, which may be an artefact.", "r²SCAN": -1.03, "PBEsol": -1.3, "RPBE": -1.06}, {"member": "coincidence interface of B20 CoSi(001) with N-terminated TiN(111)", "note": "r²SCAN gives CoSi moments here that are probably that functional's error, and which have moved its values at such interfaces by up to about 30%. So the other methods are the better guide. In r²SCAN and RPBE, at the interface, the cell without the guest is magnetic, which may be an artefact.", "r²SCAN": -1.31, "PBEsol": -0.89, "RPBE": -0.88}, {"member": "coincidence interface of B20 CoSi(001) with Ru(0001)", "note": "r²SCAN gives CoSi moments here that are probably that functional's error, and which have moved its values at such interfaces by up to about 30%. So the other methods are the better guide. In r²SCAN, at the interface, the cell without the guest is magnetic, which may be an artefact.", "r²SCAN": -0.73, "PBEsol": -0.52, "RPBE": -0.49}, {"member": "coincidence interface of B20 CoSi(001) with bcc Ta(110)", "note": "r²SCAN gives CoSi moments here that are probably that functional's error, and which have moved its values at such interfaces by up to about 30%. So the other methods are the better guide. Some forms at the interface were set aside, since their host stayed below the clean cell's energy without the guest. So that cell isn't its own lowest form. In r²SCAN, at the interface, the cell without the guest is magnetic, which may be an artefact.", "r²SCAN": -1.07, "PBEsol": -1.18, "RPBE": -0.99}, {"member": "coincidence interface of B20 CoSi(001) with Ti(0001)", "r²SCAN": -0.73}, {"member": "coincidence interface of B20 CoSi(001) with Ti-terminated TiN(111)", "note": "r²SCAN gives CoSi moments here that are probably that functional's error, and which have moved its values at such interfaces by up to about 30%. So the other methods are the better guide. In r²SCAN, at the interface, the cell without the guest is magnetic, which may be an artefact.", "r²SCAN": -0.91, "PBEsol": -0.91, "RPBE": -0.78}, {"member": "coincidence interface of B20 CoSi(001) with Ta-terminated WC-type TaN(0001)", "note": "r²SCAN gives CoSi moments here that are probably that functional's error, and which have moved its values at such interfaces by up to about 30%. So the other methods are the better guide. In r²SCAN, at the interface, the cell without the guest is magnetic, which may be an artefact.", "r²SCAN": -1.2, "PBEsol": -1.16, "RPBE": -1.02}, {"member": "coincidence interface of B20 CoSi(001) with O-terminated α-quartz SiO2(0001)", "r²SCAN": -0.95}], "agreement": {"margin": 0.05, "PBEsol against r²SCAN": {"on_each_member's_sign": {"agree": 6, "disagree": 0}, "on_each_pair's_order": {"agree": 8, "disagree": 4, "too_close_to_tell": 3}, "mean_difference": 0.0483, "mean_absolute_difference_as_percent_of_the_mean_size": 16.8, "mean_absolute_difference_in_changes_between_members_as_percent_of_their_mean_size": 116.8}, "RPBE against r²SCAN": {"on_each_member's_sign": {"agree": 6, "disagree": 0}, "on_each_pair's_order": {"agree": 9, "disagree": 3, "too_close_to_tell": 3}, "mean_difference": 0.172, "mean_absolute_difference_as_percent_of_the_mean_size": 17.4, "mean_absolute_difference_in_changes_between_members_as_percent_of_their_mean_size": 74.3}}}, {"quantity": "change in the ideal work of separation, in eV for each guest, when the interface is parted into two free faces, with the guest on the face of the wire", "methods_and_checks": [{"for": ["coincidence interface of B20 CoSi(001) with two sheets of graphene"], "about": "r²SCAN+rVV10 relaxations, from a learned potential's search, with the other methods as single points on those structures, scaled to their own lattices. They're at 0 K, with one guest in a small periodic cell. A guest is kept to its named sort of site, in the bulk too, though it may prefer another. In our tests on 6 cases at interfaces, twice the area moved the lowest segregation energy by 0.04 eV on average (8% of the mean size, and at most 0.11 eV), and the change in the work of separation by 0.07 eV on average (8% of the mean size, and at most 0.18 eV). Harder searches on other potentials found a form over 0.05 eV lower, in the bulk or at the interface, in none of 20 random cases, and on the faces in 4 of 20. None of those tests had a compound wire or SiO2. This sort missed its lab check, of the sign of a guest's effect on adhesion. With the guest in the lowest form that counted on either face, r²SCAN (in some cases r²SCAN+rVV10) had the right sign in 12 of 13 cases where it lowers a measured adhesion, and in 6 of 11 where it raises one (3 of 11 before we found values on oxides' faces unsound, and stopped counting them). With the guest kept on the wire's face those were 9 of 13 and 9 of 11. Most of the measurements are loose, and a bare face can be far more reactive than a real one."}, {"for": ["coincidence interface of B20 CoSi(001) with TiN(001)", "coincidence interface of B20 CoSi(001) with N-terminated TiN(111)", "coincidence interface of B20 CoSi(001) with Ru(0001)", "coincidence interface of B20 CoSi(001) with bcc Ta(110)", "coincidence interface of B20 CoSi(001) with Ti(0001)", "coincidence interface of B20 CoSi(001) with Ti-terminated TiN(111)", "coincidence interface of B20 CoSi(001) with Ta-terminated WC-type TaN(0001)", "coincidence interface of B20 CoSi(001) with O-terminated α-quartz SiO2(0001)"], "about": "r²SCAN relaxations, from a learned potential's search, with the other methods as single points on those structures, scaled to their own lattices. They're at 0 K, with one guest in a small periodic cell. A guest is kept to its named sort of site, in the bulk too, though it may prefer another. In our tests on 6 cases at interfaces, twice the area moved the lowest segregation energy by 0.04 eV on average (8% of the mean size, and at most 0.11 eV), and the change in the work of separation by 0.07 eV on average (8% of the mean size, and at most 0.18 eV). Harder searches on other potentials found a form over 0.05 eV lower, in the bulk or at the interface, in none of 20 random cases, and on the faces in 4 of 20. None of those tests had a compound wire or SiO2. This sort missed its lab check, of the sign of a guest's effect on adhesion. With the guest in the lowest form that counted on either face, r²SCAN (in some cases r²SCAN+rVV10) had the right sign in 12 of 13 cases where it lowers a measured adhesion, and in 6 of 11 where it raises one (3 of 11 before we found values on oxides' faces unsound, and stopped counting them). With the guest kept on the wire's face those were 9 of 13 and 9 of 11. Most of the measurements are loose, and a bare face can be far more reactive than a real one."}], "members": [{"member": "coincidence interface of B20 CoSi(001) with two sheets of graphene", "note": "r²SCAN gives CoSi moments here that are probably that functional's error, and which have moved its values at such interfaces by up to about 30%. So the other methods are the better guide. In r²SCAN+rVV10, at the interface, the cell without the guest is magnetic, which may be an artefact. In r²SCAN+rVV10 and RPBE+D4, on the faces, the cell without the guest is magnetic, which may be an artefact.", "r²SCAN+rVV10": 0.09, "rev-vdW-DF2": -0.11, "RPBE+D4": 0.0}, {"member": "coincidence interface of B20 CoSi(001) with TiN(001)", "note": "r²SCAN gives CoSi moments here that are probably that functional's error, and which have moved its values at such interfaces by up to about 30%. So the other methods are the better guide. In r²SCAN, at the interface, the cell without the guest is magnetic, which may be an artefact. In r²SCAN and RPBE, on the faces, the cell without the guest is magnetic, which may be an artefact. In r²SCAN, on the faces, the final single point has forces of up to 0.95 eV/Å, so the form may lie somewhat lower.", "r²SCAN": 0.75, "PBEsol": 1.02, "RPBE": 0.76}, {"member": "coincidence interface of B20 CoSi(001) with N-terminated TiN(111)", "note": "r²SCAN gives CoSi moments here that are probably that functional's error, and which have moved its values at such interfaces by up to about 30%. So the other methods are the better guide. In r²SCAN and RPBE, at the interface, the cell without the guest is magnetic, which may be an artefact. In r²SCAN and RPBE, on the faces, the cell without the guest is magnetic, which may be an artefact.", "r²SCAN": 0.91, "PBEsol": 0.6, "RPBE": 0.55}, {"member": "coincidence interface of B20 CoSi(001) with Ru(0001)", "note": "r²SCAN gives CoSi moments here that are probably that functional's error, and which have moved its values at such interfaces by up to about 30%. So the other methods are the better guide. In r²SCAN, at the interface, the cell without the guest is magnetic, which may be an artefact. In r²SCAN and RPBE, on the faces, the cell without the guest is magnetic, which may be an artefact. The clean CoSi parts more easily within itself, so this isn't where the joint would break, and its own atoms may also gain by staying on the other face.", "r²SCAN": 0.33, "PBEsol": 0.18, "RPBE": 0.11}, {"member": "coincidence interface of B20 CoSi(001) with bcc Ta(110)", "note": "r²SCAN gives CoSi moments here that are probably that functional's error, and which have moved its values at such interfaces by up to about 30%. So the other methods are the better guide. Some forms at the interface were set aside, since their host stayed below the clean cell's energy without the guest. So that cell isn't its own lowest form. In r²SCAN, at the interface, the cell without the guest is magnetic, which may be an artefact. In r²SCAN and RPBE, on the faces, the cell without the guest is magnetic, which may be an artefact. The clean CoSi parts more easily within itself, so this isn't where the joint would break, and its own atoms may also gain by staying on the other face.", "r²SCAN": 0.66, "PBEsol": 0.87, "RPBE": 0.65}, {"member": "coincidence interface of B20 CoSi(001) with Ti(0001)", "r²SCAN": 0.43}, {"member": "coincidence interface of B20 CoSi(001) with Ti-terminated TiN(111)", "r²SCAN": 0.51, "PBEsol": 0.61, "RPBE": 0.45}, {"member": "coincidence interface of B20 CoSi(001) with Ta-terminated WC-type TaN(0001)", "note": "r²SCAN gives CoSi moments here that are probably that functional's error, and which have moved its values at such interfaces by up to about 30%. So the other methods are the better guide. In r²SCAN, at the interface, the cell without the guest is magnetic, which may be an artefact. In r²SCAN and RPBE, on the faces, the cell without the guest is magnetic, which may be an artefact. The clean CoSi parts more easily within itself, so this isn't where the joint would break, and its own atoms may also gain by staying on the other face.", "r²SCAN": 0.71, "PBEsol": 0.89, "RPBE": 0.72}, {"member": "coincidence interface of B20 CoSi(001) with O-terminated α-quartz SiO2(0001)", "r²SCAN": -0.32}], "agreement": {"margin": 0.05, "PBEsol against r²SCAN": {"on_each_member's_sign": {"agree": 6, "disagree": 0}, "on_each_pair's_order": {"agree": 9, "disagree": 3, "too_close_to_tell": 3}, "mean_difference": 0.05, "mean_absolute_difference_as_percent_of_the_mean_size": 31.5, "mean_absolute_difference_in_changes_between_members_as_percent_of_their_mean_size": 110.6}, "RPBE against r²SCAN": {"on_each_member's_sign": {"agree": 6, "disagree": 0}, "on_each_pair's_order": {"agree": 10, "disagree": 3, "too_close_to_tell": 2}, "mean_difference": -0.105, "mean_absolute_difference_as_percent_of_the_mean_size": 17.3, "mean_absolute_difference_in_changes_between_members_as_percent_of_their_mean_size": 70.6}}}, {"quantity": "change in the ideal work of separation, in eV for each guest, when the interface is parted into two free faces, with the guest on the face of the other material", "methods_and_checks": ["r²SCAN relaxations, from a learned potential's search, with the other methods as single points on those structures, scaled to their own lattices. They're at 0 K, with one guest in a small periodic cell. A guest is kept to its named sort of site, in the bulk too, though it may prefer another. In our tests on 6 cases at interfaces, twice the area moved the lowest segregation energy by 0.04 eV on average (8% of the mean size, and at most 0.11 eV), and the change in the work of separation by 0.07 eV on average (8% of the mean size, and at most 0.18 eV). Harder searches on other potentials found a form over 0.05 eV lower, in the bulk or at the interface, in none of 20 random cases, and on the faces in 4 of 20. None of those tests had a compound wire or SiO2. This sort missed its lab check, of the sign of a guest's effect on adhesion. With the guest in the lowest form that counted on either face, r²SCAN (in some cases r²SCAN+rVV10) had the right sign in 12 of 13 cases where it lowers a measured adhesion, and in 6 of 11 where it raises one (3 of 11 before we found values on oxides' faces unsound, and stopped counting them). With the guest kept on the wire's face those were 9 of 13 and 9 of 11. Most of the measurements are loose, and a bare face can be far more reactive than a real one."], "members": [{"member": "coincidence interface of B20 CoSi(001) with TiN(001)", "note": "r²SCAN gives CoSi moments here that are probably that functional's error, and which have moved its values at such interfaces by up to about 30%. So the other methods are the better guide. In r²SCAN, at the interface, the cell without the guest is magnetic, which may be an artefact. In r²SCAN and RPBE, on the faces, the cell without the guest is magnetic, which may be an artefact. In r²SCAN, on the faces, the final single point has forces of up to 0.95 eV/Å, so the form may lie somewhat lower.", "r²SCAN": 4.17, "PBEsol": 4.89, "RPBE": 4.11}, {"member": "coincidence interface of B20 CoSi(001) with N-terminated TiN(111)", "note": "r²SCAN gives CoSi moments here that are probably that functional's error, and which have moved its values at such interfaces by up to about 30%. So the other methods are the better guide. In r²SCAN and RPBE, at the interface, the cell without the guest is magnetic, which may be an artefact. In r²SCAN and RPBE, on the faces, the cell without the guest is magnetic, which may be an artefact.", "r²SCAN": 1.09, "PBEsol": 0.96, "RPBE": 1.02}, {"member": "coincidence interface of B20 CoSi(001) with Ru(0001)", "note": "r²SCAN gives CoSi moments here that are probably that functional's error, and which have moved its values at such interfaces by up to about 30%. So the other methods are the better guide. In r²SCAN, at the interface, the cell without the guest is magnetic, which may be an artefact. In r²SCAN and RPBE, on the faces, the cell without the guest is magnetic, which may be an artefact. The clean CoSi parts more easily within itself, so this isn't where the joint would break, and its own atoms may also gain by staying on the other face.", "r²SCAN": 1.93, "PBEsol": 2.2, "RPBE": 1.67}, {"member": "coincidence interface of B20 CoSi(001) with bcc Ta(110)", "note": "r²SCAN gives CoSi moments here that are probably that functional's error, and which have moved its values at such interfaces by up to about 30%. So the other methods are the better guide. Some forms at the interface were set aside, since their host stayed below the clean cell's energy without the guest. So that cell isn't its own lowest form. In r²SCAN, at the interface, the cell without the guest is magnetic, which may be an artefact. In r²SCAN and RPBE, on the faces, the cell without the guest is magnetic, which may be an artefact. The clean CoSi parts more easily within itself, so this isn't where the joint would break, and its own atoms may also gain by staying on the other face.", "r²SCAN": 1.69, "PBEsol": 2.11, "RPBE": 1.42}, {"member": "coincidence interface of B20 CoSi(001) with Ti(0001)", "r²SCAN": 1.08}, {"member": "coincidence interface of B20 CoSi(001) with Ti-terminated TiN(111)", "r²SCAN": 2.01, "PBEsol": 2.29, "RPBE": 1.65}, {"member": "coincidence interface of B20 CoSi(001) with Ta-terminated WC-type TaN(0001)", "note": "r²SCAN gives CoSi moments here that are probably that functional's error, and which have moved its values at such interfaces by up to about 30%. So the other methods are the better guide. In r²SCAN, at the interface, the cell without the guest is magnetic, which may be an artefact. In r²SCAN and RPBE, on the faces, the cell without the guest is magnetic, which may be an artefact. The clean CoSi parts more easily within itself, so this isn't where the joint would break, and its own atoms may also gain by staying on the other face.", "r²SCAN": 1.52, "PBEsol": 2.06, "RPBE": 1.27}], "agreement": {"margin": 0.05, "PBEsol against r²SCAN": {"on_each_member's_sign": {"agree": 6, "disagree": 0}, "on_each_pair's_order": {"agree": 14, "disagree": 0, "too_close_to_tell": 1}, "mean_difference": 0.35, "mean_absolute_difference_as_percent_of_the_mean_size": 19.0, "mean_absolute_difference_in_changes_between_members_as_percent_of_their_mean_size": 30.4}, "RPBE against r²SCAN": {"on_each_member's_sign": {"agree": 6, "disagree": 0}, "on_each_pair's_order": {"agree": 14, "disagree": 0, "too_close_to_tell": 1}, "mean_difference": -0.212, "mean_absolute_difference_as_percent_of_the_mean_size": 10.2, "mean_absolute_difference_in_changes_between_members_as_percent_of_their_mean_size": 12.3}}}]}